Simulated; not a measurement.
{"material": "amorphous SiO₂/largely crystalline HfO₂ with an oxide layer of 50% In and 50% Sc", "family": "dipole layers between amorphous silica and largely crystalline hafnia", "design": {"dopant": "In", "codopant": "Sc", "share": 50}, "added_cations_1e14_per_cm2": {"In": 3.63, "Sc": 3.63}, "method": "Learned potentials made this structure. NEP89 quenched the two films, and PET-MAD relaxed them, and then, with every mass set to 25 u, melted the middle of the stack at 5000 K, held it at 3200 K for 4.5 ps, cooled it to 1400 K in 9 ps and then to 100 K, and relaxed it. r²SCAN at 500 eV (PAW, Γ point, dipole correction) then relaxed it for up to 12 steps, towards 0.12 eV/Å. Atoms tagged 0 stayed where the potentials put them, and those tagged 2 moved as one body. The undoped stacks' and crystalline oxides' values were calculated beforehand in the DFT code, with the same PAW files. A threshold shift is the vacuum step of a blank, which is the same stack with a layer of HfO₂, less this stack's.", "check_against_measurements": "This method missed its check: for six elements, differences between mean shifts were 0.32 V off, where 0.25 was allowed and predicting no change gives 0.44. That supports a large change's direction, and not its size. The other quantities are unchecked. No measured shift was compared for In. Measured with Sc alone, in other stacks: −0.05 V for a whole film of its oxide, with fixed charge taken out (Adachi et al., ECS Transactions 11(4), 157, 2007).", "limits": "There is no silicon channel, gate metal or fixed charge, and the layer was put at the interface by hand. The potentials have no explicit long-range electrostatics. PET-MAD's energies favour large dipoles more than r²SCAN's do, so it probably exaggerates differences between layers. The slab's free faces can set its gap. The melt's height is fixed by an assumed volume for each oxide, which the added thickness mostly repeats.", "note": "This is one small glass. Its step scatters from glass to glass by 0.6 to 1.2 V, depending on the layer, so only the mean of many is a prediction. A state's shares are as the DFT code divides it among the atoms, and another division would give other shares.", "zero_of_the_shifts": "The blank only adds HfO₂ to HfO₂, which should shift nothing, yet its vacuum step lies 0.26 ± 0.05 V from that of the stack with no layer, for an unknown cause. So the zero of these shifts is unsure by about that much, and those from the blank were mostly more negative than the measured ones. This layer's mean shift is negative from the blank and positive from the stack with no layer, so the calculation doesn't show which way it moves a threshold.", "threshold_shift_of_all_cells_V": {"mean": -0.08, "standard_error": 0.066, "cells": 127, "mean_from_the_stack_with_no_layer": 0.192}, "r2SCAN": {"vacuum_step_hafnia_less_silica_eV": -2.524, "slab_gap_eV": 3.569, "highest_filled_state_shares": {"O": 0.96, "Si": 0.03, "Hf": 0.0, "Sc": 0.0, "In": 0.02}, "lowest_empty_state_shares": {"O": 0.51, "Si": 0.03, "Hf": 0.11, "Sc": 0.07, "In": 0.28}, "threshold_shift_V": 0.953, "largest_force_left_eV_per_angstrom": 0.224, "dopants": {"In": {"effective_coordination_number": 4.59, "oxygen_bond_angstrom": 2.11, "share_of_its_oxygens_on_Si": 0.62, "share_of_its_oxygens_on_Hf": 0.25}, "Sc": {"effective_coordination_number": 4.8, "oxygen_bond_angstrom": 2.077, "share_of_its_oxygens_on_Si": 0.65, "share_of_its_oxygens_on_Hf": 0.35}}, "Si_O_Si_bridges": 40, "oxygens_on_one_Si": 16, "O_O_bonds": 0}, "structure_from_the_learned_potentials": {"cell_angstrom": [10.5, 10.5, 29.0], "elements": "O Si Si O O Si Si O O Si O O O O O O Si Si O O O O O Si O O O O O Si O O Si Si Si O O O O O Si O Si O O Si O Si O O O O O O Si Si Si O Si O Si O O O O O Si Si Si O O O O O O O Hf O O Hf Hf O Hf O Hf O O Hf O O O Hf O O Hf O Hf O O Hf O O O O Hf O O O Hf Hf O O O Hf O Hf O Hf O O O Hf O Hf O Hf O O O Hf O O Hf O O Hf O Hf O O O Hf O O O Sc O O In O Sc In O Sc O O In O Sc O O O In O", "tags": "01110110100100100000110011110000010110001101001101000110001101001101100012212112121121211212222111121122221221122221211121122112121112212211212211111111111111111111", "positions_angstrom": [[3.617, 1.126, 7.473], [0.229, 2.1, 11.583], [7.246, 0.483, 11.724], [7.97, 0.781, 10.311], [2.63, 7.328, 5.646], [8.507, 3.912, 15.775], [3.118, 1.444, 11.515], [6.095, 4.151, 5.883], [9.565, 4.024, 17.035], [1.507, 3.139, 6.269], [9.418, 0.23, 6.1], [1.844, 8.24, 10.062], [2.141, 4.634, 6.03], [0.182, 6.115, 6.092], [6.058, 3.121, 10.357], [10.441, 2.784, 5.936], [6.279, 2.517, 6.073], [1.749, 6.162, 6.422], [7.219, 9.412, 6.952], [8.988, 1.961, 8.023], [3.274, 10.378, 11.843], [9.812, 1.268, 12.595], [2.459, 2.173, 5.372], [8.832, 9.543, 7.052], [7.716, 5.3, 15.417], [4.499, 8.084, 11.23], [5.818, 10.303, 11.43], [1.257, 8.318, 12.753], [9.32, 8.074, 6.656], [2.61, 7.685, 8.742], [4.846, 8.746, 6.413], [6.202, 2.205, 7.672], [6.778, 5.261, 6.874], [4.579, 8.283, 14.972], [9.443, 6.507, 7.028], [10.496, 1.418, 10.111], [6.952, 1.935, 12.508], [1.699, 2.822, 7.864], [9.465, 6.393, 8.659], [7.808, 2.2, 5.622], [0.852, 7.752, 11.24], [6.427, 6.441, 10.574], [3.26, 8.761, 6.189], [8.973, 5.767, 12.196], [5.09, 1.649, 5.357], [9.194, 1.832, 6.398], [2.963, 1.585, 9.927], [4.58, 9.46, 12.046], [9.324, 9.931, 8.551], [3.161, 7.791, 18.247], [3.969, 6.852, 9.055], [2.619, 8.9, 7.667], [6.53, 4.688, 8.373], [0.884, 6.126, 11.255], [5.783, 3.014, 11.974], [3.077, 2.262, 8.5], [6.088, 8.315, 7.319], [6.265, 6.781, 6.829], [10.462, 5.162, 12.228], [10.429, 3.677, 11.581], [3.602, 1.123, 5.842], [4.325, 2.312, 12.13], [8.343, 5.433, 6.529], [1.749, 6.509, 8.03], [7.96, 10.123, 12.884], [0.848, 8.667, 17.588], [5.746, 3.326, 8.75], [9.208, 0.903, 9.259], [5.249, 7.344, 9.99], [5.972, 8.356, 8.952], [3.092, 10.142, 5.339], [4.138, 3.494, 8.6], [1.499, 9.649, 19.981], [0.245, 7.847, 21.637], [0.293, 9.598, 23.592], [9.018, 0.669, 17.962], [1.659, 9.596, 22.117], [2.041, 2.837, 16.158], [10.048, 0.25, 14.907], [6.908, 2.589, 22.136], [0.464, 7.841, 19.462], [5.497, 0.844, 21.647], [7.832, 2.427, 18.157], [7.536, 9.609, 15.499], [9.5, 4.34, 23.228], [9.441, 9.14, 19.669], [8.352, 9.594, 23.657], [0.171, 4.511, 19.452], [3.715, 0.892, 17.917], [8.019, 4.339, 21.849], [9.507, 6.339, 19.277], [6.908, 6.09, 22.135], [3.095, 9.594, 23.652], [8.354, 6.094, 23.657], [1.659, 2.595, 22.114], [4.162, 9.666, 19.653], [4.843, 7.711, 19.601], [4.309, 5.003, 16.252], [9.383, 2.762, 19.473], [6.911, 9.591, 22.131], [3.198, 7.454, 15.193], [6.07, 7.843, 18.079], [5.538, 2.59, 23.608], [5.492, 4.339, 21.649], [1.658, 6.096, 22.117], [2.774, 7.846, 21.833], [4.212, 5.777, 19.09], [8.023, 7.841, 21.844], [9.498, 7.842, 23.227], [5.596, 4.395, 19.492], [6.841, 4.16, 18.03], [5.494, 7.835, 21.649], [8.353, 2.589, 23.661], [9.5, 0.843, 23.226], [5.539, 6.088, 23.608], [2.602, 9.749, 18.242], [0.243, 4.345, 21.636], [5.085, 1.058, 19.528], [1.18, 0.827, 17.998], [5.893, 7.259, 14.925], [0.295, 2.595, 23.593], [2.435, 2.492, 18.044], [6.657, 2.48, 20.002], [4.241, 4.343, 23.23], [5.538, 9.592, 23.598], [2.985, 5.968, 17.268], [1.406, 6.12, 20.068], [2.776, 0.844, 21.831], [1.328, 2.56, 19.913], [4.241, 7.842, 23.23], [1.765, 4.483, 18.198], [1.289, 5.945, 16.157], [10.361, 0.88, 19.507], [2.772, 4.348, 21.833], [0.294, 6.094, 23.594], [6.475, 9.605, 17.098], [0.247, 0.849, 21.635], [4.243, 0.842, 23.228], [9.837, 7.957, 14.762], [4.174, 2.895, 19.283], [8.025, 0.842, 21.841], [7.914, 7.789, 19.292], [3.096, 2.595, 23.644], [3.096, 6.097, 23.649], [6.365, 0.907, 17.988], [0.727, 4.079, 15.55], [7.624, 2.537, 15.99], [1.738, 1.946, 12.145], [5.671, 5.131, 14.774], [9.468, 3.372, 14.557], [1.238, 7.082, 14.511], [9.947, 9.494, 13.102], [6.747, 9.32, 20.015], [7.987, 7.501, 15.38], [8.349, 8.17, 17.317], [4.715, 9.338, 16.221], [8.46, 6.669, 10.408], [4.664, 9.147, 13.616], [8.619, 1.442, 14.238], [6.651, 6.252, 20.057], [9.808, 8.325, 11.154], [5.834, 4.28, 12.952], [9.79, 9.68, 16.609], [0.735, 5.267, 13.692]]}, "structure_after_r2SCAN": {"cell_angstrom": [10.5, 10.5, 29.0], "elements": "O Si Si O O Si Si O O Si O O O O O O Si Si O O O O O Si O O O O O Si O O Si Si Si O O O O O Si O Si O O Si O Si O O O O O O Si Si Si O Si O Si O O O O O Si Si Si O O O O O O O Hf O O Hf Hf O Hf O Hf O O Hf O O O Hf O O Hf O Hf O O Hf O O O O Hf O O O Hf Hf O O O Hf O Hf O Hf O O O Hf O Hf O Hf O O O Hf O O Hf O O Hf O Hf O O O Hf O O O Sc O O In O Sc In O Sc O O In O Sc O O O In O", "tags": "01110110100100100000110011110000010110001101001101000110001101001101100012212112121121211212222111121122221221122221211121122112121112212211212211111111111111111111", "positions_angstrom": [[3.617, 1.126, 7.473], [0.199, 2.052, 11.493], [7.159, 0.4, 11.578], [7.924, 0.79, 10.223], [2.63, 7.328, 5.646], [8.438, 3.561, 15.668], [3.075, 1.463, 11.502], [6.095, 4.151, 5.883], [9.572, 3.593, 16.869], [1.507, 3.139, 6.269], [9.418, 0.23, 6.1], [1.815, 8.171, 10.06], [2.141, 4.634, 6.03], [0.182, 6.115, 6.092], [6.064, 3.084, 10.338], [10.441, 2.784, 5.936], [6.279, 2.517, 6.073], [1.749, 6.162, 6.422], [7.219, 9.412, 6.952], [8.988, 1.961, 8.023], [3.17, 10.404, 11.918], [9.929, 1.075, 12.491], [2.459, 2.173, 5.372], [8.832, 9.543, 7.052], [7.61, 4.926, 15.326], [4.4, 8.11, 11.166], [5.691, 10.313, 11.304], [1.164, 8.098, 12.674], [9.32, 8.074, 6.656], [2.61, 7.685, 8.742], [4.846, 8.746, 6.413], [6.202, 2.205, 7.672], [6.778, 5.261, 6.874], [4.45, 7.866, 14.585], [9.443, 6.507, 7.028], [10.523, 1.356, 10.036], [6.932, 1.821, 12.438], [1.699, 2.822, 7.864], [9.465, 6.393, 8.659], [7.808, 2.2, 5.622], [0.791, 7.588, 11.153], [6.37, 6.455, 10.622], [3.26, 8.761, 6.189], [8.865, 5.755, 12.213], [5.09, 1.649, 5.357], [9.194, 1.832, 6.398], [2.991, 1.536, 9.909], [4.485, 9.468, 11.994], [9.324, 9.931, 8.551], [2.929, 7.082, 18.073], [3.969, 6.852, 9.055], [2.619, 8.9, 7.667], [6.53, 4.688, 8.373], [0.737, 5.961, 11.111], [5.781, 2.931, 11.935], [3.077, 2.262, 8.5], [6.088, 8.315, 7.319], [6.265, 6.781, 6.829], [10.311, 5.04, 12.121], [10.142, 3.561, 11.479], [3.602, 1.123, 5.842], [4.317, 2.269, 12.124], [8.343, 5.433, 6.529], [1.749, 6.509, 8.03], [7.915, 10.003, 12.666], [0.889, 8.008, 16.931], [5.746, 3.326, 8.75], [9.2, 0.894, 9.224], [5.22, 7.359, 9.986], [5.972, 8.356, 8.952], [3.092, 10.142, 5.339], [4.138, 3.494, 8.6], [1.51, 8.981, 19.449], [0.238, 7.114, 21.125], [0.287, 8.865, 23.08], [9.014, 0.043, 17.59], [1.653, 8.864, 21.605], [1.989, 2.281, 15.644], [9.826, -0.075, 14.725], [6.902, 1.857, 21.623], [0.58, 7.187, 18.901], [5.49, 0.112, 21.135], [7.815, 1.704, 17.807], [7.169, 8.959, 15.099], [9.493, 3.608, 22.715], [9.498, 8.411, 19.096], [8.345, 8.861, 23.145], [-0.08, 3.841, 18.93], [3.728, 0.278, 17.37], [8.013, 3.607, 21.337], [9.507, 5.695, 18.794], [6.902, 5.358, 21.623], [3.088, 8.862, 23.139], [8.347, 5.361, 23.145], [1.652, 1.863, 21.602], [4.2, 9.034, 19.012], [4.813, 7.077, 19.189], [4.27, 4.394, 16.359], [9.369, 2.05, 19.118], [6.905, 8.859, 21.619], [3.09, 7.058, 14.49], [5.962, 7.016, 17.618], [5.532, 1.857, 23.096], [5.486, 3.606, 21.137], [1.651, 5.364, 21.605], [2.768, 7.114, 21.321], [4.146, 5.145, 19.035], [8.016, 7.109, 21.332], [9.492, 7.11, 22.715], [5.579, 3.74, 18.994], [6.938, 3.532, 17.63], [5.487, 7.103, 21.136], [8.346, 1.857, 23.148], [9.494, 0.11, 22.714], [5.532, 5.355, 23.096], [2.69, 9.046, 17.517], [0.236, 3.612, 21.124], [4.994, 0.452, 19.024], [1.184, 0.061, 17.384], [5.716, 6.81, 14.569], [0.289, 1.863, 23.081], [2.368, 1.746, 17.484], [6.586, 1.824, 19.531], [4.235, 3.611, 22.717], [5.531, 8.859, 23.086], [2.807, 5.156, 17.392], [1.405, 5.399, 19.491], [2.77, 0.111, 21.319], [1.39, 1.638, 19.43], [4.235, 7.11, 22.717], [1.574, 3.615, 17.842], [1.372, 5.449, 16.003], [10.466, 0.128, 19.037], [2.766, 3.616, 21.321], [0.288, 5.361, 23.082], [6.339, 8.867, 16.787], [0.241, 0.117, 21.123], [4.236, 0.11, 22.716], [9.715, 7.662, 14.504], [4.124, 2.286, 18.735], [8.018, 0.11, 21.328], [7.936, 7.054, 18.784], [3.089, 1.862, 23.132], [3.089, 5.364, 23.136], [6.345, 0.228, 17.57], [0.733, 3.68, 15.209], [7.651, 2.093, 15.717], [1.721, 2.137, 12.036], [5.511, 4.731, 14.815], [9.399, 3.154, 14.391], [1.146, 6.791, 14.449], [9.91, 9.33, 12.896], [6.737, 8.561, 19.497], [7.854, 7.03, 14.806], [8.212, 7.617, 16.858], [4.398, 8.633, 16.069], [8.386, 6.619, 10.353], [4.696, 9.069, 13.535], [8.566, 1.238, 13.988], [6.709, 5.512, 19.577], [9.761, 8.211, 11.02], [5.864, 4.166, 12.934], [9.73, 9.09, 16.237], [0.649, 5.031, 13.535]]}, "run_times": ["melt and quench of 2 cells with the learned potential PET-MAD, 64 runs (164 atoms): 2,557 to 7,213 s each on 4 vCPUs (AMD EPYC, Intel Xeon).", "r²SCAN relaxation, 128 runs (164 atoms): 101 to 719 s each on 16 vCPUs (AMD EPYC, Intel Xeon).", "HSE06 single point, 4 runs (164 atoms): 594 to 761 s each on 16 vCPUs (AMD EPYC, Intel Xeon)."]}